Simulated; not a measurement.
{"material": "amorphous In₆₂Ga₃₈ oxide", "nominal_atomic_percent": {"Ga": 15.2, "In": 24.8, "O": 60.0}, "how_its_cells_were_made": "The learned potential PET-MAD-S 1.6 cooled 6 melts of about 100 atoms (starting temperature 3100 to 3600 K) at 68 to 79 K/ps, with its pressure corrected to DFT's, to 45% of their starting temperature, and then to 300 K in a few ps. VASP, in r²SCAN+rVV10 without spin, then relaxed each glass's atoms and volume at 0 K. Springs kept the hot anions from pairing. So fast a quench leaves more disorder than a real glass has, and the composition may really crystallise or unmix.", "cells": 6, "density": {"method": "The volume that VASP's r²SCAN+rVV10 gave after the learned potential's quench.", "known_error": "It was 4% from the measured density (root mean square) in 45 oxide glasses and dense films.", "g_per_cm3": 6.37}, "thermal_conductivity": {"method": "Calculated by the harmonic theory of Allen and Feldman, in r²SCAN+rVV10 without spin, by our plane-wave PAW DFT code. That relaxed each cell's atoms again at its volume, to 0.003 eV/Å, and found its force constants by perturbation theory, at 500 eV and Γ. They were interpolated to 4×4×4 wavevectors, with the long-ranged forces of the Born charges. A mode's diffusivity sums its couplings to the others by the heat flux, and we gave that sum's delta function a Gaussian's standard deviation of 1 meV, which is four spacings of the lower half of the modes. The modes have Bose–Einstein statistics, and the structure is frozen at every temperature. Anharmonicity, the long free paths of sound waves, any electrons' heat and a film's interfaces are left out.", "known_error": "It usually reads low, and it failed its check on films. For about 55 bulk oxide glasses at room temperature, it gave a median 0.8 of the measured value, and 0.65 to 1.1 for eight in ten. About a quarter of those were measured as diffusivities, which we multiplied by our own heat capacities. For 19 oxide and nitride films the median was 0.8 too, but that range was 0.5 to 1.6, and it predicted the changes between one laboratory's films no better than assuming none. In–Zn and In–Ga–Zn oxides read 0.45 to 0.75, and no oxide of Hf or Zr could be checked. Other temperatures are nearly unchecked, and the cold values can be much lower still, as Si₃N₄'s was at 100 K.", "numerical_tests": "In tests on three to fourteen oxide cells each, other k-points, a higher cutoff or HSE06 moved the value at 300 K by under 2%. Twice the atoms moved Al₂O₃'s by 2%, and SiO₂'s by −1 ± 8%. VASP's force constants, with our own sum, agreed within 3% in two cells.", "at_300_k_w_per_m_k": 0.793, "its_standard_error_over_the_cells": 0.01, "by_cell_at_300_k_w_per_m_k": {"1": 0.799, "2": 0.821, "3": 0.771, "4": 0.819, "5": 0.787, "6": 0.76}, "thermal_diffusivity_at_300_k_mm2_per_s": 0.313, "by_temperature_w_per_m_k": {"100 K": 0.447, "150 K": 0.587, "200 K": 0.682, "250 K": 0.748, "300 K": 0.793, "400 K": 0.848, "500 K": 0.878, "600 K": 0.896}}, "minimum_thermal_conductivity": {"method": "Cahill and Pohl's formula, for comparison, with the speeds of sound from Voigt's averages of VASP's r²SCAN+rVV10 elastic constants. For those a learned potential proposed how the ions follow a strain.", "known_error": "For about 75 oxides and nitrides, the value at 300 K was a median 1.0 times the measured one, and 0.7 to 1.6 for eight in ten. Such cells' Young's moduli average about a fifth under the measured ones, so the speeds are probably a tenth low.", "longitudinal_and_transverse_speeds_km_per_s": [5.12, 2.57], "at_300_k_w_per_m_k": 0.93, "at_high_temperature_w_per_m_k": 1.0}, "thermodynamics": {"method": "Our harmonic sums over the same r²SCAN+rVV10 modes of our DFT code, at constant volume.", "known_error": "They weren't checked against measurements. They leave out anharmonicity, expansion, the glass transition and the configurational entropy.", "heat_capacity_j_per_g_k": {"100 K": 0.176, "150 K": 0.257, "200 K": 0.319, "250 K": 0.364, "300 K": 0.397, "400 K": 0.439, "500 K": 0.462, "600 K": 0.476}, "vibrational_entropy_at_300_k_j_per_k_and_mole_of_atoms": 21.4, "zero_point_energy_mev_per_atom": 64.0}, "vibrations": {"method": "Our sums over the same harmonic r²SCAN+rVV10 modes and Allen–Feldman diffusivities of our DFT code, with the cells pooled. A participation ratio is 1 where all atoms share a mode's energy equally.", "known_error": "They weren't checked against measurements. In four cells of various glasses, VASP's wavenumbers agreed within about 5 cm⁻¹ (root mean square). So small a cell describes the lowest band poorly, and overstates a localised mode's participation ratio.", "columns": ["per cent of the modes", "their mean diffusivity in mm²/s", "per cent of the conductivity at 300 K", "their mean participation ratio at Γ", "per cent of the infrared intensity at Γ, by the Born charges of every cell"], "by_wavenumber_per_cm": {"0 to 50": [1.8, 0.826, 6.1, 0.22, 0.3], "50 to 100": [8.9, 0.476, 17.3, 0.28, 1.3], "100 to 150": [11.5, 0.416, 19.1, 0.32, 2.5], "150 to 200": [10.0, 0.375, 14.5, 0.38, 4.7], "200 to 250": [9.1, 0.291, 9.9, 0.39, 5.8], "250 to 300": [7.7, 0.229, 6.3, 0.38, 7.5], "300 to 350": [6.5, 0.209, 4.6, 0.31, 8.3], "350 to 400": [5.6, 0.221, 3.9, 0.26, 11.6], "400 to 450": [5.9, 0.233, 4.1, 0.25, 14.3], "450 to 500": [5.8, 0.234, 3.7, 0.24, 14.7], "500 to 550": [6.4, 0.239, 3.8, 0.25, 9.8], "550 to 600": [6.1, 0.219, 3.0, 0.23, 7.4], "600 to 650": [5.6, 0.191, 2.2, 0.2, 4.6], "650 to 700": [4.4, 0.135, 1.1, 0.14, 3.5], "700 to 750": [3.5, 0.079, 0.5, 0.08, 2.7], "750 to 800": [1.2, 0.028, 0.0, 0.03, 1.1], "800 to 850": [0.2, 0.02, 0.0, 0.03, 0.2]}}, "dielectric_response": {"method": "Perturbation theory in r²SCAN+rVV10 by our DFT code, on a shifted 2×2×2 mesh, with the ions' part from the harmonic modes at Γ. One soft mode can dominate that part in a cell, so these are medians over every cell.", "known_error": "These weren't themselves checked against measurements. In 356 oxide cells both constants were a median 2% above those of a method in VASP, whose static constant erred by about 25% against measured oxides. That one was 1.6 to 1.8 times too high for five of nine films with much La or Zr, and only 0.4 to 0.6 of the four highest measured constants, those of Nb₂O₅, SrTa₂O₆, LaLuO₃ and a bismuth borate.", "electronic_dielectric_constant": 4.2, "static_dielectric_constant": 15.1, "mean_born_charges_e": {"Ga": 2.95, "In": 3.28, "O": -2.09}}, "run_times": ["r²SCAN+rVV10 relaxation, perturbation theory with a field and Allen–Feldman sums in our DFT code, 6 runs (100 atoms): 571 to 750 s each on 16 vCPUs (AMD EPYC)."]}